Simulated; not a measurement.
{"formula": "KEuGeS4", "space_group": "P2_1/m", "property": "relaxed structure and ground state", "method": {"name": "LDA", "program": "dft", "in_general": "The crystal is relaxed with density functional theory in a plane-wave PAW code, using LDA, the local density approximation, with spin. DFT starts from a learned potential's guess (PET-MAD or PET-OMat) where that lies near the starting structure, and from the starting structure too where the guess goes far. A few collinear magnetic orders are tried wherever a moment survives, and the relaxation keeps the starting symmetry unless such an order lowers it. All this is at 0 K, for perfectly ordered crystals, without zero-point energy, spin–orbit coupling, a Hubbard U or long-range dispersion forces.", "caveats": ["The ground state's runs didn't search the filling of the open d or f shell, so a state of lower energy, perhaps with a gap, may have been missed.", "Its PAW files were made for PBE, and in tests two programs' LDA formation energies typically differed by 0.01 eV per atom, and by 0.02 in oxides."]}, "notes": ["Eu's 4f electrons are in the valence. Functionals often place such levels poorly, and we haven't tested LDA on them."], "structure": {"cell": {"a": 6.639, "b": 6.003, "c": 8.552, "beta": 107.1}, "sites": [["K", "2e", 0.2327, 0.25, 0.4403], ["Eu", "2e", 0.2594, 0.25, 0.9423], ["Ge", "2e", 0.73, 0.25, 0.8146], ["S", "2e", 0.909, 0.25, 0.0755], ["S", "2e", 0.9222, 0.25, 0.6497], ["S", "4f", 0.4896, 0.5179, 0.7716]], "relaxed_in": "LDA", "starting_structure": "a measured one from the Crystallography Open Database", "before_relaxation": {"space_group": "P2_1", "cell": {"a": 6.51, "b": 6.649, "c": 8.603, "beta": 107.8}, "sites": [["K", "2a", 0.2329, 0, 0.4361], ["Eu", "2a", 0.2698, 0.9822, 0.9475], ["Ge", "2a", 0.2792, 0.5165, 0.1792], ["S", "2a", 0.0729, 0.5746, 0.927], ["S", "2a", 0.0792, 0.5187, 0.3411], ["S", "2a", 0.4741, 0.2554, 0.7753], ["S", "2a", 0.4843, 0.2459, 0.2084]]}}, "values": {"volume_Å3_per_atom": 23.27, "density_g_per_cm3": 4.0, "formation_energy_eV_per_atom": -1.178, "band_gap_eV": 0.0, "magnetic_order": "antiferromagnetic", "net_spin_moment_μB_per_formula_unit": 0.0, "largest_atomic_spin_moment_μB": 6.45}, "measured": ["The calculation began from the structure of COD 4319635 (Evenson and Dorhout, Inorganic Chemistry, 2001, doi:10.1021/ic001248s)."], "notes_on_the_results": {"notes": ["Relaxed KEuGeS₄: space group P2_1/m, 14 atoms in the primitive cell, 23.27 Å³ per atom, 4.00 g/cm³", "The crystal began in space group P2_1 with 14 atoms in the primitive cell, and ended within 0.03 Å of this higher symmetry.", "Neighbours: K has 8 S at 3.10 to 3.27 Å. Eu has 8 S at 2.83 to 3.19 Å. Ge has 4 S (1 at 2.16, 1 at 2.20 and 2 at 2.22 Å) [GeS₄ tetrahedron, angles 93 to 115°]. S1 has 1 Ge at 2.20 Å, 3 Eu (1 at 2.88 and 2 at 3.19 Å) and 1 K at 3.23 Å. S2 has 1 Ge at 2.16 Å, 1 Eu at 2.83 Å and 3 K (1 at 3.10 and 2 at 3.19 Å). S3 has 1 Ge at 2.22 Å, 2 Eu at 2.88 and 2.89 Å and 2 K at 3.25 and 3.27 Å. The shortest Eu–Ge distance is 3.36 Å and K–Ge 3.76 Å.", "DFT ends in this structure from a learned potential's guess, which lay near the starting structure.", "Formation energy: −1.178 eV per atom, from bcc K (space group Im-3m), bcc Eu (space group Im-3m, antiferromagnetic in LDA), Ge (space group Fd-3m) and orthorhombic S₈ (space group Fddd).", "Magnetism: antiferromagnetic, with no net moment. Spins are opposed in all of the Eu–Eu pairs at 4.28 Å and in none at 4.88 Å. The spins form (100) layers 3.0 to 3.3 Å apart, two up and two down. The pairs that S bridges at over 140° are Eu–S–Eu at 6.00 Å (140°), all parallel. The moments within atomic spheres, whose radii are about 0.4 of each atom's shortest bond and so grow with it, are Eu ±6.45 μB.", "This is the lowest state found from 15 collinear starts. On the structure relaxed from parallel spins, rougher runs with fewer k-points give the states these energies in meV per Eu, by the share of Eu–Eu pairs that are opposed: this order (all at 4.27 Å, none at 4.89 Å, none at 6.01 Å, all at 6.63 Å and none at 7.93 Å), −7.6; all at 4.27 Å, none at 4.89 Å, none at 6.01 Å, all at 6.63 Å and all at 7.93 Å, −7.3; half at 4.27 Å, half at 4.89 Å, all at 6.01 Å, none at 6.63 Å and half at 7.93 Å, −6.1; half at 4.27 Å, half at 4.89 Å, all at 6.01 Å, all at 6.63 Å and half at 7.93 Å, −5.5; parallel, 0. With each relaxed and with the full k-points, this state lies 4.3 meV per Eu below parallel spins. The list leaves out further states, from −2.9 up.", "Band gap (LDA): none, so it is a metal. The density of states at the Fermi level, averaged over about 0.1 eV, is 1.05 per eV per atom."]}, "run_times": {"this_calculation": ["LDA single point, 3 runs (14 atoms, spin-polarised): from 42 s (24 k-points) to 1.8 min (96 k-points, light settings) on 4 vCPUs (Intel Xeon), summing to 4.0 min.", "LDA single point, 17 runs (spin-polarised, light settings): from 14 s (14 atoms, 112 k-points) to 99 s (28 atoms, 48 k-points) on 16 vCPUs, summing to 10 min.", "LDA relaxation, 6 runs (spin-polarised): from 1.9 min (14 atoms, 120 k-points, 8 steps) to 4.2 min (28 atoms, 72 k-points, 9 steps) on 16 vCPUs, summing to 18 min.", "LDA single point with band energies (28 atoms, 140 k-points, bands at 131 k-points, spin-polarised): 3.2 min on 16 vCPUs (AMD EPYC).", "Together these used 8.8 vCPU-hours."]}}